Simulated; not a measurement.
{"formula": "InTe2O5F", "space_group": "C222_1", "property": "band gap under pressure", "method": {"name": "r²SCAN, from cells of slightly less and more volume with the shape and atoms relaxed, at 0 K", "program": "dft", "known_error": "In our tests of r²SCAN on nine mostly stiff crystals without moments, the gap's dE/d ln V was on average 1.0 eV from the measured one and its dE/dP 7 meV per GPa, though a soft crystal's error per GPa can be many times that."}, "notes": ["The slopes leave out spin–orbit coupling, which can change them.", "The remaining notes are on the crystal's structure and ground state.", "The gap in r²SCAN is typically 20 to 30% too narrow, by our tests."], "caution": "Some of these results are doubtful; see the notes after them.", "values": {"gap_slope_with_pressure_meV_per_GPa": -4.3, "gap_slope_with_log_volume_eV": 0.18, "least_direct_gap_slope_with_log_volume_eV": -0.27, "hydrostatic_bulk_modulus_GPa": 40.9}, "structure": {"cell": {"a": 7.054, "b": 11.379, "c": 13.249}, "sites": [["In", "8c", 0.1481, 0.0979, 0.374], ["Te", "8c", 0.0866, 0.2311, 0.6088], ["Te", "8c", 0.177, 0.4477, 0.3538], ["O", "8c", 0.0168, 0.2172, 0.4737], ["O", "8c", 0.0554, 0.0431, 0.8742], ["O", "8c", 0.1384, 0.4016, 0.5854], ["O", "8c", 0.1527, 0.2661, 0.8372], ["O", "8c", 0.1844, 0.4834, 0.2161], ["F", "4a", 0.735, 0, 0], ["F", "4b", 0, 0.1752, 0.25]], "relaxed_in": "r²SCAN", "starting_structure": "a measured one from the Crystallography Open Database"}, "ground_state": {"method": "r²SCAN", "program": "dft", "energy_above_hull_meV_per_atom": 0, "band_gap_eV": 3.83, "band_gap_with_spin_orbit_eV": 3.77, "magnetic_order": "none"}, "notes_on_the_results": {"notes": ["With 2% less and more volume (steps of 0.02 in ln V), and the shape and atoms relaxed, the pressure changes by +0.88 and −0.76 GPa, which is a bulk modulus of 40.9 GPa. Each 1% of volume changes a by 0.49%, b by 0.23% and c by 0.28%.", "The r²SCAN gap changes by −3 meV when squeezed and by +4 meV when stretched, so dE/d ln V is 0.18 eV and dE/dP is −4.3 meV per GPa.", "The least direct gap changes by +5 meV when squeezed and by −6 meV when stretched, so its dE/d ln V is −0.27 eV and its dE/dP is 6.6 meV per GPa.", "A slope of under 1 eV in the volume is within the method's error, so even its sign is unsure."]}, "run_times": {"this_property": ["r²SCAN relaxation in a fixed cell, 6 runs (36 atoms, 96 k-points): from 59 s (4 steps) to 2.4 min (6 steps) on 16 vCPUs (AMD EPYC), summing to 9.4 min.", "r²SCAN single point with band energies, 3 runs (36 atoms, 16 k-points, bands at 24 k-points): 24 to 25 s each on 16 vCPUs (AMD EPYC), summing to 73 s.", "Together these used 2.8 vCPU-hours."]}}